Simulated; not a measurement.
{"step": "SiH2Cl2* → SiH2Cl* + Cl*", "covered_by": "F*, 24 in the cell, or 15.7 a nm²", "face": "TaSi₂(10-12)", "about": "Part of a network of reactions for the thermal atomic layer deposition of TaSi2 on itself. The slab was cut from the crystal at rev-vdW-DF2's lattice (a = 4.800, c = 6.586 Å), and is 7.6 Å thick, with its lowest 52% of atoms held and Si outermost. In rev-vdW-DF2 it had the lowest surface energy of 24 endings of 6 low-index faces that aren't polar, each in its smallest cell, at chemical potentials midway between those of the film's equilibria with its two neighbouring solids. In rev-vdW-DF2's tests of this slab with Cl, CO and an adatom, a finer k-mesh than the energies' moved an energy of adsorption by up to 0.009 eV (0.6%), a wider cell (where the site was the same) by 0.01 eV (0.7%), and more held layers by 0.06 eV (3.8%), where the percentages are of those energies' mean size.", "method": "Plane-wave PAW DFT in our DFT code. rev-vdW-DF2 made the structures and vibrations, from starts that learned potentials proposed, and r²SCAN+rVV10, optB88-vdW and RPBE are single points on those structures. optB88-vdW is close kin to rev-vdW-DF2, so their agreement shows little. RPBE has no dispersion, so it binds large fragments too weakly, to the slab and to each other. A star marks what is adsorbed. Energies are electronic, with no zero-point energy unless they say so. PET-MAD ran with D3 dispersion. The slab is Ta27Si60, with its lowest 45 atoms held, in a cell of 1.53 nm² by 27.5 Å, with a dipole correction. Its k-mesh is 2×2 shifted for structures and 3×3 shifted for energies, which are extrapolated from a Gaussian smearing of 0.2 eV. Each energy had a search for lower electronic states. rev-vdW-DF2's also tested for a magnet, and the other methods have spin only where it found one. In a bond or a structure the slab's atoms are marked (s) and the layer's (l), and z is from the slab's highest atom under the layer alone. Atoms count as bonded within 1.22 times the sum of their covalent radii plus 0.1 Å, and hollows of different stacking aren't told apart. Wavenumbers are with the slab held still, so by the reduced mass the stretch of a bond to one of its atoms is too low, by up to about half where that atom is much the lighter. The layer is held still too, so the stretch of a heavy atom's bond to one of its light atoms can be several times too low. The layer's copies are spectators, and whatever the equation names is added to them. Every structure has that same count, which stay whole on the slab but are arranged anew, and its energy is taken against the layer alone, as its own search arranged it, which needn't be the lowest way. What is added can squeeze the spectators into the rest of a small cell, which can cost more than on a wide face at this coverage. Only a metal atom that is added, bare or in a complex, may bond to spectators, and not if one of its ligands is their like. Any other bond to one counts as another species, and so as another step. Whether such a layer would form, or last at a process's temperature, isn't tested here. Each reactant and product is at its lowest found, in a cell of its own with the whole layer. But SiH2Cl2* was sought by landing the free molecule, so a lower form may lie behind a barrier. A path may pass through such a form, and the values still count from the given one.", "the_layer_alone_in_rev-vdW-DF2": {"copies_by_their_bonds": {"F to 1 Si": 12, "F to 1 Si and 1 Ta": 11, "F to 2 Si": 1}, "it_rebuilds_the_face": "It moves atoms of the slab by up to about 1.8 Å."}, "search": "The learned potential PET-MAD began 18 scans and 40 guesses with the bonds half made, tried tops in 96 further arrangements of the spectators, and refined the lowest. DFT tried 1 of its lowest paths, and a lower one may exist. Moves between sites, of the spectators too, are taken to be faster than the step.", "known_errors": ["Against 15 barriers of small molecules on Ru, Rh, Ir and NiAl, derived from measurements (three are those of functionals that match molecular beams, one of them RPBE), the mean absolute error was 0.41 eV (46% of the mean size) in rev-vdW-DF2, 0.50 (55%) in r²SCAN+rVV10, 0.35 (39%) in optB88-vdW and 0.16 (18%) in RPBE. On average rev-vdW-DF2 put the 7 from the gas 0.56 eV (77%) too low, the 5 splittings on the surface 0.29 eV (31%) too low and the 3 recombinations 0.28 eV (22%) too high. In rev-vdW-DF2, 29 differences between them of over 0.2 eV (0.87 on average) were 58% off, and 86% had the right sign. So rev-vdW-DF2 missed our pass mark (0.2 eV and 25%, with differences under 50% off and 85% right in sign). RPBE met it. Trends between faces are barely tested. No measured case had a halogen, a precursor or a large ligand, or was on Mo or a silicide.", "That check is of clean faces. Among spectators only two values were checked, water's binding among O on Ru and CO's barrier to burning among O on Rh (with 0.44 of a layer, against the measured 0.5), and the mean absolute error was 0.18 eV (20% of the mean size) in rev-vdW-DF2, 0.33 (37%) in r²SCAN+rVV10, 0.18 (21%) in optB88-vdW and 0.27 (30%) in RPBE. These are too few for a pass.", "A lower arrangement may exist. A fragment that is no step's reactant has seldom had such a start.", "Of 161 random states and tops on covered faces, a search twice as long from another seed found one lower by over 0.1 eV for 29 (18%), by 1.12 eV at most, and only a higher one for 25. It found one for 1 of the 2 that had none.", "In 14 random cases with no spin in the narrower cells, VASP's r²SCAN+rVV10 gave the saddles' heights over their two ends within 0.008 eV of this program's on average (1.0% of their mean size), and 0.04 eV at worst."], "outcome": "The top is a saddle that was converged on DFT's forces, with a negative curvature along its mode. DFT relaxations from its two sides gave the structures before and after it. Those could stop at 0.05 eV/Å, so either may be a shelf and no true minimum.", "top_above_the_free_molecule_eV": {"covered": {"r²SCAN+rVV10": 1.02, "optB88-vdW": 0.96, "RPBE": 1.94, "signs": "agree"}, "clean": {"rev-vdW-DF2": -0.63, "r²SCAN+rVV10": -0.68, "optB88-vdW": -0.44, "RPBE": 0.28}}, "top_above_the_products_eV": {"covered": {"r²SCAN+rVV10": 0.17, "optB88-vdW": 0.44, "RPBE": -0.19}, "clean": {"rev-vdW-DF2": 0.89, "r²SCAN+rVV10": 0.98, "optB88-vdW": 0.86, "RPBE": 0.75}}, "rise_of_the_top_from_the_clean_face_eV": {"r²SCAN+rVV10": 1.7, "optB88-vdW": 1.39, "RPBE": 1.67, "signs": "agree"}, "rates": {"about": "By transition-state theory, at kT/h over the highest in free energy of the top and the two sides, with no tunnelling, diffusion or count of equivalent paths. Where two fragments meet, a constant is per site, and is to be multiplied by both coverages. The adsorbate's atoms vibrate harmonically on a rigid slab, with imaginary modes and those under 50 cm⁻¹ raised to that, which understates the entropy of what is loosely bound. They leave out the layer's own vibrations and the entropy of its arrangements. The reactants apart have no energy here, so no rise to them is counted.", "°C": [200, 300, 400], "backward": {"rev-vdW-DF2_zero_point_change_to_the_top_eV": -0.01, "rev-vdW-DF2_prefactor_over_the_top_at_300_°C_per_s": "6.0e+12", "log10_rate_constant_per_s": {"rev-vdW-DF2": [10.3, 10.8, 11.1], "r²SCAN+rVV10": [11.1, 11.4, 11.6], "optB88-vdW": [8.2, 9.0, 9.6], "RPBE": [13.0, 13.1, 13.1], "range": [4.8, 4.1, 3.5], "range_without_RPBE": [2.9, 2.4, 2.0]}}}, "in_rev-vdW-DF2": {"apart": {"Cl*": "Cl to 1 Si", "SiH2Cl*": "Si to 1 Si"}, "along_the_path": {"before": {"eV_against_the_top_on_the_structures_mesh": -0.81, "parting_Si2–Cl5_Å": 2.04, "bonded": "no bond to the slab"}, "top": {"eV_against_the_top_on_the_structures_mesh": 0.0, "parting_Si2–Cl5_Å": 2.23, "bonded": "Si to 1 Si; Cl to 1 Si"}, "after": {"eV_against_the_top_on_the_structures_mesh": -1.64, "parting_Si2–Cl5_Å": 3.12, "bonded": "Si to 1 Si; Cl to 1 Si"}}, "at_the_top": {"bonds_to_the_slab_Å": {"Si2–Si(s)": [2.62], "Cl5–Si(s)": [2.62]}, "own_bonds_Å": {"Cl1–Si2": 2.11, "Si2–H3": 1.49, "Si2–H4": 1.49, "Si2–Cl5": 2.23}, "bader_charge_e": -0.1, "bader_charges_e": {"Cl1": -0.69, "Si2": 2.45, "H3": -0.59, "H4": -0.61, "Cl5": -0.67}, "work_function_eV": {"the_layer_alone": 6.37, "with_it": 5.87}, "wavenumbers_cm-1": "158i 35 56 76 97 124 155 303 461 504 635 863 921 2154 2180", "to_the_nearest_spectators_Å": ["H3–F(l) 2.44", "Cl5–F(l) 2.92", "Cl5–F(l) 3.00"], "structure_Å": "Cl1 0.00 0.00 3.34; Si2 -0.26 -1.85 2.35; H3 -1.69 -2.25 2.21; H4 0.39 -2.73 3.35; Cl5 1.02 -2.75 0.77; Si(s) -0.84 -0.08 0.50; Si(s) 1.93 -2.65 -1.68; F(l) -3.51 -2.68 0.65; F(l) 3.45 -2.31 -0.79; F(l) 2.42 -5.40 1.02"}}, "notes": ["In rev-vdW-DF2 the reactant's state has a rearranged layer and slab, which by themselves lie 1.55 eV below those against which the top is taken. The path wasn't joined to it, so no energy or rate is taken from that state.", "Where a top lies below the reactants or the products, the barrier is only the rise to the higher of those."], "notes_on_the_results": {"doubts": ["Cl*, with the layer, moves an atom of the slab by about 1.98 Å, so it doesn't simply lie on the face as that was cut.", "SiH2Cl*, with the layer, moves an atom of the slab by about 1.81 Å, so it doesn't simply lie on the face as that was cut.", "The top, with the layer, moves an atom of the slab by about 2.2 Å, so it doesn't simply lie on the face as that was cut."]}, "run_times": ["a search for a fragment's layers with the learned potential PET-MAD (123 atoms): 4,101 s on 16 vCPUs (AMD EPYC).", "anneals by molecular dynamics, and relaxations with a learned potential, and not DFT (111 atoms): 147 s on one shared H100.", "relaxations with a learned potential, and not DFT (111 atoms): 2 s on one shared H100.", "rev-vdW-DF2 relaxation of a slab in our DFT code, 5 runs (111 atoms): 88 to 576 s each on 16 vCPUs (AMD EPYC, Intel Xeon).", "rev-vdW-DF2 single point on a slab in our DFT code, with a search for lower electronic states, 4 runs (111 to 116 atoms): 43 to 805 s each on 16 vCPUs (AMD EPYC, Intel Xeon).", "a search for a fragment's poses with the learned potential PET-MAD (92 atoms): 640 s on 16 vCPUs (AMD EPYC).", "a search for a step's saddles with the learned potential PET-MAD, 2 runs (92 to 116 atoms): 1,084 to 2,226 s each on 16 vCPUs (AMD EPYC).", "a search for a fragment's poses among spectators with the learned potential PET-MAD (116 atoms): 1,625 s on 16 vCPUs (Intel Xeon).", "rev-vdW-DF2 search for a saddle and its ends in our DFT code, with the learned potential PET-MAD choosing the steps (116 atoms): 1,326 s on 16 vCPUs (AMD EPYC).", "r²SCAN+rVV10 single point on a slab in our DFT code, with a search for lower electronic states, 2 runs (111 to 116 atoms): 248 to 655 s each on 16 vCPUs (AMD EPYC, Intel Xeon).", "optB88-vdW single point on a slab in our DFT code, with a search for lower electronic states, 2 runs (111 to 116 atoms): 72 to 93 s each on 16 vCPUs (AMD EPYC).", "RPBE single point on a slab in our DFT code, with a search for lower electronic states, 2 runs (111 to 116 atoms): 60 to 98 s each on 16 vCPUs (AMD EPYC, Intel Xeon).", "rev-vdW-DF2 force constants of an adsorbate by finite differences in our DFT code (116 atoms): 2,153 s on 16 vCPUs (Intel Xeon)."]}